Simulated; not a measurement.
{"formula": "Ta2NiTeSe4", "space_group": "Cmcm", "property": "one free layer's structure and bands, and the energy to peel it off the crystal", "method": {"name": "r²SCAN+rVV10", "program": "dft", "known_error": "In our tests its exfoliation energies lay within the wide scatter of measurements for three crystals and 35% under the one measurement for a fourth, and of gapless layers only graphene has been compared, whose work function it put 0.3 eV too low."}, "notes": ["The layer's values leave out spin–orbit coupling.", "The shortest contact between the crystal's layers is Te–Se.", "The layer was relaxed with about 14 Å of vacuum between its images, keeping its symmetry, and wasn't tested for distortions or unstable vibrations. Its cell is converged to about 0.3% by its stress, with any steps made between relaxations in fixed cells.", "The space group and the ground state are the bulk crystal's, as are the sizes of the errors in the later notes, though their warnings about the method hold for the layer too."], "caution": "Some of these results are doubtful; see the notes after them.", "values": {"exfoliation_energy_meV_per_Å2": 19.3, "exfoliation_energy_meV_per_atom": 67, "exfoliation_energy_from_a_better_stacking_meV_per_Å2": 20.2, "layer_band_gap_eV": 0.0, "layer_states_at_fermi_level_per_eV_per_atom": 0.25, "layer_band_overlap_eV": 0.12, "layer_work_function_eV": 4.93, "layer_magnetic_order": "none", "layer_thickness_between_outermost_nuclei_Å": 4.05, "layer_strain_when_freed_percent": {"least": -0.1, "greatest": 0.2}, "layer_spacing_in_the_crystal_Å": 6.62, "shortest_contact_between_layers_Å": 3.7}, "structure": {"free_layer": {"layer_group_in_its_standard_setting": "pmmn", "cell": {"a": 3.519, "b": 15.885, "gamma": 90.0}, "columns": ["element", "x", "y", "height_Å"], "atoms": [["Ni", 0.75, 0.25, -0.433], ["Ni", 0.25, 0.75, 0.433], ["Ta", 0.25, 0.1078, -0.273], ["Ta", 0.25, 0.3922, -0.273], ["Ta", 0.75, 0.6078, 0.273], ["Ta", 0.75, 0.8922, 0.273], ["Te", 0.75, 0.75, -1.359], ["Te", 0.25, 0.25, 1.359], ["Se", 0.75, 0.1438, -2.027], ["Se", 0.75, 0.3562, -2.027], ["Se", 0.25, 0.5439, -1.388], ["Se", 0.25, 0.9561, -1.388], ["Se", 0.75, 0.0439, 1.388], ["Se", 0.75, 0.4561, 1.388], ["Se", 0.25, 0.6438, 2.027], ["Se", 0.25, 0.8562, 2.027]], "relaxed_in": "r²SCAN+rVV10"}, "bulk_crystal": {"cell": {"a": 3.51, "b": 13.239, "c": 15.896}, "sites": [["Ni", "4c", 0, 0.2106, 0.25], ["Ta", "8f", 0, 0.2731, 0.607], ["Te", "4c", 0, 0.8465, 0.25], ["Se", "8f", 0, 0.0935, 0.141], ["Se", "8f", 0, 0.3548, 0.0456]], "relaxed_in": "r²SCAN+rVV10", "starting_structure": "a calculated one, made by putting other elements into a structure from the Materials Project or the Crystallography Open Database and relaxing it with the learned potential PET-OMat"}}, "ground_state": {"method": "r²SCAN+rVV10", "program": "dft", "energy_above_hull_meV_per_atom": 19, "magnetic_order": "none"}, "notes_on_the_results": {"notes": ["By an estimate from runs of rigid layers, the crystal would gain 0.8 meV/Å² by sliding its layers to another stacking.", "The layer's bands overlap only slightly, and the method makes gaps too narrow, so the real layer may have one."]}, "run_times": {"this_property": ["r²SCAN+rVV10 single point, 17 runs (16 atoms): from 28 s (64 k-points, cell with vacuum) to 2.2 min (640 k-points) on 16 vCPUs, summing to 22 min.", "r²SCAN+rVV10 single point, 19 runs (16 atoms): from 2.0 min (64 k-points, cell with vacuum) to 11 min (640 k-points) on 4 vCPUs, summing to 1.9 h.", "r²SCAN+rVV10 single point, 3 runs (16 atoms): from 5 s (64 k-points, spin-polarised, cell with vacuum) to 6 s (640 k-points) on one H100 GPU, summing to 16 s.", "r²SCAN+rVV10 relaxation in a fixed cell, 3 runs (16 atoms, 64 k-points, cell with vacuum, 5 steps): 81 s to 4.2 min each on 4 vCPUs, summing to 7.2 min.", "r²SCAN+rVV10 relaxation in a fixed cell (16 atoms, 64 k-points, cell with vacuum, 5 steps): 5 s on one H100 GPU.", "r²SCAN+rVV10 single point with band energies, 3 runs (16 atoms, 64 k-points, cell with vacuum): from 31 s (bands at 22 k-points) to 41 s (bands at 86 k-points) on 16 vCPUs, summing to 1.7 min.", "Together these used 14 vCPU-hours and 21 s of an H100."]}}